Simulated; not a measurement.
{"formula": "Ti3Ir2In3", "space_group": "P-62m", "property": "relaxed structure and formation energy", "method": {"name": "r²SCAN", "program": "dft", "known_error": "On alloys and other crystals with few anions or none in our tests, it missed measured formation enthalpies by 0.05 eV per atom and volumes by 1.5% on average. Its competing phases and elements may have used one too. Put on one zero, their energies agreed within 0.13 meV per atom in nine of ten, but about one magnetic run in fifty ended in another state."}, "notes": ["A learned potential took the relaxation's first steps, and DFT finished it. No distortion of lower symmetry was looked for, except any that an order of spins or orbitals brings, so the crystal may be unstable against one.", "The values with spin–orbit coupling rest on a further run, with no atom moved. All the others leave it out.", "The hull is built from a list of measured and predicted phases of these elements, in the same method. Most of those were relaxed by a learned potential and then loosely by DFT, which in a few left the potential's cell as it was.", "In our tests the cohesive energies of 22 transition metals missed by 0.4 eV per atom on average, and a compound carries its elements' errors in proportion.", "The states at the Fermi level are averaged over about 0.1 eV.", "The formation energy is relative to ω-Ti (lower in r²SCAN than its usual form), fcc Ir and tetragonal In.", "Our list of phases has no other structure of this formula, so none was compared."], "values": {"formation_energy_eV_per_atom": -0.617, "energy_above_hull_meV_per_atom": 0, "cohesive_energy_eV_per_atom": 5.05, "band_gap_eV": 0.0, "states_at_fermi_level_per_eV_per_atom": 0.28, "unenhanced_sommerfeld_coefficient_mJ_per_K2_per_mol_of_atoms": 0.66, "density_g_per_cm3": 10.25, "volume_Å3_per_atom": 17.66, "magnetic_order": "none", "formation_energy_with_spin_orbit_eV_per_atom": -0.616, "band_gap_with_spin_orbit_eV": 0.0, "states_at_fermi_level_with_spin_orbit_per_eV_per_atom": 0.27, "dimensions_of_bonding": 3, "is_polar": false, "nearest_neighbours_Å": {"Ti–Ir": 2.67, "Ir–In": 2.87}, "neighbours": {"Ti": "4 Ir at 2.67 Å, 6 In (2 at 2.96 and 4 at 3.07 Å) and 2 Ti at 3.03 Å", "Ir": "6 Ti at 2.67 Å, 3 In at 2.87 Å and 2 Ir at 3.03 Å", "In": "2 Ir at 2.87 Å, 6 Ti (2 at 2.96 and 4 at 3.07 Å) and 4 In (2 at 2.99 and 2 at 3.03 Å)"}, "lowest_mixture_of_other_formulas": [{"formula": "Ti2In5", "space_group": "P4/mbm", "share_of_atoms": 0.486, "formation_energy_eV_per_atom": -0.251, "structure_is_from": "the Materials Project"}, {"formula": "TiIr", "space_group": "Cmmm", "share_of_atoms": 0.417, "formation_energy_eV_per_atom": -0.957, "structure_is_from": "OQMD"}, {"formula": "Ti2Ir3In2", "space_group": "R-3m", "share_of_atoms": 0.097, "formation_energy_eV_per_atom": -0.716, "structure_is_by_analogy": true}], "energy_above_that_mixture_meV_per_atom": -27}, "structure": {"cell": {"a": 7.338, "c": 3.03}, "sites": [["Ti", "3f", 0.4189, 0, 0], ["Ir", "2d", "1/3", "2/3", 0.5], ["In", "3g", 0.7649, 0, 0.5]], "relaxed_in": "r²SCAN", "before_relaxation": {"source": "a calculated one, made by putting other elements into a structure from the Materials Project or the Crystallography Open Database and relaxing it with the learned potential PET-OMat", "space_group": "P-62m", "cell": {"a": 7.402, "c": 3.026}, "sites": [["Ti", "3f", 0.4142, 0, 0], ["Ir", "2d", "1/3", "2/3", 0.5], ["In", "3g", 0.7628, 0, 0.5]]}}, "notes_on_the_results": {"notes": ["The relaxed crystal is itself among the listed phases, one built by analogy with a form of Ti₃Rh₂In₃.", "No lower state came from starting with parallel spins."]}, "run_times": {"relaxation_and_ground_state": ["The learned potential PET-MAD, first guess at the structure, which DFT may not use (8 atoms): 10 s on 4 vCPUs (AMD EPYC).", "r²SCAN single point, 5 runs (8 atoms): from 12 s (300 k-points, light settings) to 25 s (784 k-points) on 4 vCPUs (AMD EPYC), summing to 1.7 min.", "r²SCAN relaxation (8 atoms, 325 k-points, 6 steps): 29 s on 4 vCPUs (AMD EPYC).", "r²SCAN single point with band energies (8 atoms, 351 k-points, bands at 156 k-points): 31 s on 4 vCPUs (AMD EPYC).", "r²SCAN single point with density of states (8 atoms, 160 k-points, 1,280-point k-mesh for the density of states): 22 s on 4 vCPUs (AMD EPYC).", "r²SCAN+SOC single point with density of states (8 atoms, 160 k-points, 1,280-point k-mesh for the density of states): 24 s on 16 vCPUs (AMD EPYC).", "Together these used 19 vCPU-minutes."]}}